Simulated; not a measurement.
{"formula": "Ag2Ga7", "space_group": "P-31m", "property": "relaxed structure and formation energy", "method": {"name": "r²SCAN", "program": "dft", "known_error": "On alloys and other crystals with few anions or none in our tests, it missed measured formation enthalpies by 0.05 eV per atom and volumes by 1.5% on average. Its competing phases and elements may have used any of our builds. Put on one zero, their energies agreed within 0.13 meV per atom in nine of ten, but about one magnetic run in fifty ended in another state."}, "notes": ["A learned potential took the relaxation's first steps, and DFT finished it. No distortion of lower symmetry was looked for, except any that an order of spins or orbitals brings, so the crystal may be unstable against one.", "The hull is built from a list of measured and predicted phases of these elements, in the same method. Most of those were relaxed by a learned potential and then loosely by DFT, which in a few left the potential's cell as it was.", "In our tests the cohesive energies of 22 transition metals missed by 0.4 eV per atom on average, and a compound carries its elements' errors in proportion.", "The states at the Fermi level are averaged over about 0.1 eV.", "A label such as Ga1 counts that element's sites, in the structure's order.", "The formation energy is relative to fcc Ag and α-Ga.", "Our list of phases has no other structure of this formula, so none was compared."], "values": {"formation_energy_eV_per_atom": 0.102, "energy_above_hull_meV_per_atom": 106, "cohesive_energy_eV_per_atom": 2.74, "band_gap_eV": 0.0, "states_at_fermi_level_per_eV_per_atom": 0.36, "unenhanced_sommerfeld_coefficient_mJ_per_K2_per_mol_of_atoms": 0.85, "density_g_per_cm3": 7.45, "volume_Å3_per_atom": 17.43, "magnetic_order": "none", "dimensions_of_bonding": 3, "is_polar": false, "nearest_neighbours_Å": {"Ga–Ga": 2.76, "Ag–Ga": 2.8}, "neighbours": {"Ag": "9 Ga (6 at 2.80 and 3 at 3.04 Å) and 3 Ag at 3.04 Å [cuboctahedron]", "Ga1": "6 Ga at 2.81 Å and 6 Ag at 3.04 Å [cuboctahedron]", "Ga2": "10 Ga at 2.76 to 3.06 Å and 2 Ag at 2.80 Å [cuboctahedron]"}, "lowest_mixture_of_other_formulas": [{"formula": "Ga", "share_of_atoms": 0.704}, {"formula": "Ag3Ga", "space_group": "R3", "share_of_atoms": 0.296, "formation_energy_eV_per_atom": -0.014, "structure_is_by_analogy": true}], "energy_above_that_mixture_meV_per_atom": 106}, "structure": {"cell": {"a": 5.273, "c": 6.514}, "sites": [["Ag", "2c", "1/3", "2/3", 0], ["Ga", "1a", 0, 0, 0], ["Ga", "6k", 0.335, 0, 0.3352]], "relaxed_in": "r²SCAN", "before_relaxation": {"source": "a calculated one from the Alexandria database", "space_group": "P-31m", "cell": {"a": 5.682, "c": 6.02}, "sites": [["Ag", "2c", "1/3", "2/3", 0], ["Ga", "1a", 0, 0, 0], ["Ga", "6k", 0.3363, 0, 0.3364]]}}, "notes_on_the_results": {"notes": ["The relaxed crystal is itself among the listed phases, one from Alexandria.", "No moments survive from a start with parallel spins."]}, "run_times": {"relaxation_and_ground_state": ["The learned potential PET-MAD, first guess at the structure, which DFT may not use (9 atoms): 17 s on 4 vCPUs (AMD EPYC).", "r²SCAN single point, 4 runs (9 atoms): from 9 s (294 k-points, light settings) to 16 s (294 k-points, spin-polarised, light settings) on 4 vCPUs (AMD EPYC), summing to 51 s.", "r²SCAN relaxation, 2 runs (9 atoms): 7 s (294 k-points, 8 steps) and 14 s (648 k-points, 5 steps) on 16 vCPUs (AMD EPYC).", "r²SCAN single point with band energies (9 atoms, 294 k-points, bands at 196 k-points): 10 s on 16 vCPUs (AMD EPYC).", "Together these used 13 vCPU-minutes."]}}